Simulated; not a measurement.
{"formula": "Cs2Tl2MgBr6", "space_group": "C2/m", "property": "refractive index and optical absorption", "method": {"name": "r²SCAN+rVV10 by independent particles, moved to HSE06's gap, without excitons, local fields, phonons or spin–orbit coupling", "program": "dft", "known_error": "In our tests on 54 crystals with direct gaps over 1.2 eV, it missed the refractive index measured below the gap by 3% on average, while Abbe numbers were about a quarter too high, and absorption near the edge was often only half the measured."}, "notes": ["If p, d or f levels of Tl form a band edge, spin–orbit coupling mixes them, which can brighten a weak or forbidden transition, though not one that parity forbids, and can shrink the spread between polarisations.", "The onsets share the error of HSE06's gap. In our tests on ten halides of Tl or Pb, HSE06 without spin–orbit coupling missed the measured gap by 0.3 eV on average, either way.", "In our tests on five halides of Tl or Pb, HSE06's gap with the coupling was 0.4 to 1.0 eV narrower than the measured one.", "Coordinates of k are in the reciprocal axes of the conventional cell.", "The remaining notes are on the crystal's structure and ground state.", "Without spin–orbit coupling, the gap in r²SCAN+rVV10 of a halide of Tl or Pb is typically about 10% too narrow.", "With spin–orbit coupling a gap in r²SCAN+rVV10 is usually too narrow, so it needn't be nearer the real one than the gap without."], "caution": "Some of these results are doubtful; see the notes after them.", "structure": {"cell": {"a": 8.948, "b": 13.881, "c": 7.212, "beta": 112.76}, "sites": [["Cs", "4g", 0, 0.347, 0], ["Tl", "4h", 0, 0.1838, 0.5], ["Mg", "2a", 0, 0, 0], ["Br", "4i", 0.1648, 0, 0.7603], ["Br", "8j", 0.2093, 0.1365, 0.2339]], "relaxed_in": "r²SCAN+rVV10", "starting_structure": "a calculated one from the Alexandria database"}, "values": {"refractive_index_at_long_wavelengths": 1.87, "electronic_permittivity": 3.48, "refractive_index_at_589_nm": 1.92, "refractive_index_at_589_nm_by_polarisation": {"at 56° from a": 1.89, "at 33° from c": 1.94, "along b": 1.94}, "birefringence_at_long_wavelengths": 0.047, "birefringence_at_589_nm": 0.053, "abbe_number": 22, "onset_of_direct_absorption_at_1_per_μm_eV": 4.46, "onset_above_band_gap_eV": 0.46, "onset_of_direct_absorption_at_10_per_μm_eV": 4.85, "direct_absorption_at_589_nm_per_μm": 0, "efficiency_of_an_ideal_solar_cell_0.5_μm_thick_by_direct_absorption_percent": 0.0}, "ground_state": {"method": "r²SCAN+rVV10", "program": "dft", "energy_above_hull_meV_per_atom": 91, "magnetic_order": "none"}, "notes_on_the_results": {"notes": ["Every transition is moved up by 0.51 eV, which makes the least direct gap 4.02 eV, as in HSE06. The band gap in HSE06 is 4.00 eV, and without phonons nothing is absorbed between the two.", "The transition across r²SCAN+rVV10's least direct gap, at a point near k = (0.56, 0, −0.01), is weak: its Kane energy 2|p|²/m is 0.03 eV, as a mean over polarisations. The first transition at that point whose mean Kane energy is 1 eV or more lies 0.85 eV higher.", "Direct absorption that is under 1 per μm, but can still matter in a thick piece, begins at the least direct gap of 4.02 eV.", "Some polarisation reaches 1 per μm at 4.44 eV, and at 4.62 eV all of them do, a spread of 0.18 eV. The first polarisation lies perpendicular to the ab plane and the last along b, 90° apart.", "Up to 11 eV, the mean ε₂, smoothed by 0.1 eV, has peaks of 5.8 at 6.1 eV and 3.8 at 9.5 eV.", "Spin–orbit coupling, which is left out, narrows the least direct gap by 0.23 eV, and may move the onsets by as much."]}, "run_times": {"this_property": ["HSE06 single point with band energies (11 atoms, 18 k-points, bands at 7 k-points): 19 s on 16 vCPUs (Intel Xeon).", "r²SCAN+rVV10 single point with independent-particle optics (11 atoms, 45 k-points, 118 bands, k·p interpolation between the k-points): 88 s on 4 vCPUs (Intel Xeon).", "r²SCAN+rVV10 single point with independent-particle optics (11 atoms, 45 k-points, 1 k-point for the optics, 33 empty bands): 56 s on 4 vCPUs (Intel Xeon).", "Together these used 15 vCPU-minutes."]}}